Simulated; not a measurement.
{"material": "amorphous Hf₅₁Zr₂₅Al₁₄Ti₁₀ oxide", "family": "amorphous high-κ oxides", "design": {"base": "Hf", "second": "Zr", "second_percent": 25, "third": "Al", "third_percent": 14, "fourth": "Ti", "fourth_percent": 10, "nitrogen": 0}, "nominal_atomic_percent": {"Al": 4.78, "Hf": 17.41, "O": 65.87, "Ti": 3.41, "Zr": 8.53}, "method": "One cell of this glass, which learned potentials quenched from the melt and DFT then relaxed. One cell's values scatter about the glass's. Springs kept the hot anions from pairing. So fast a quench leaves more disorder than a real glass has, and the composition may really crystallise or unmix. VASP then calculated the cells in r²SCAN+rVV10 at one k-point, without spin. A cell counts as relaxed if no force is over 0.15 eV/Å. A learned potential proposes how the ions follow a strain or a field, and directions in which it slides are pinned. That can leave one cell's modulus a fifth too high. The moduli are Voigt's averages, an upper bound. Neighbours are counted within 1.32 times the cation's usual distance to its three nearest anions, and their means are over the cations. The mean bond length averages each kind of bond's median. The formation energy is from the elements' crystals and molecules, whose runs had their own cutoff and k-meshes, with no correction. The electrons' responses are plain r²SCAN's. The spectrum is of independent electrons on a finer mesh, with the empty bands raised by HSE06's shift. Tauc's line is fitted where α is 30,000 to 200,000 per cm, and no gap is given where it ends well below the cells' lowest transitions. The index is at 633 nm, from ε∞ in a finite field, with that spectrum's dispersion.", "check_against_measurements": {"summary": "Against measurements on dense films and bulk glasses of oxides and oxynitrides, this method's mean error, and its root-mean-square error in a change, were: density 1% low and 5% (45 cases); Young's modulus 18% low and 21% (29 cases); index 1% high and 3% (34 cases); dielectric constant κ 3% low and 37% (76 cases); Tauc gap 13% low and 23% (31 cases, and 1 with no value). Over amorphous materials of all sorts, they were 1% high and 2% for 50 bond lengths, and 1% high and 13% for 53 coordination numbers. No formation energy or thermal conductivity was compared.", "properties": {"density": {"bar": "met", "least_change_taken_as_resolved": "12%"}, "Young's modulus": {"bar": "missed, with an error in a change of 21% (23% among films), against a bar of 11% and 64% for predicting no change", "least_change_taken_as_resolved": "26%"}, "refractive index": {"bar": "missed, with an error in a change of 4.1% among films, against a bar of 3.5% and 19% for predicting no change", "least_change_taken_as_resolved": "7%"}, "dielectric constant κ": {"bar": "missed, with an error in a change of 37% (45% among films), against a bar of 15% and 90% for predicting no change", "least_change_taken_as_resolved": "57%"}, "Tauc gap": {"bar": "missed, with an error in a change of 23%, against a bar of 9% and 39% for predicting no change", "least_change_taken_as_resolved": "26%"}, "mean bond length": {"bar": "missed, with an error in a change of 2.7% among films, against a bar of 2% and 22% for predicting no change", "least_change_taken_as_resolved": "4%"}, "mean coordination number": {"bar": "missed, with an error in a change of 13% (15% among films), against a bar of 10% and 69% for predicting no change", "least_change_taken_as_resolved": "17%"}}}, "atoms_in_the_cell": {"Al": 6, "Hf": 17, "O": 67, "Ti": 3, "Zr": 9}, "density_g_per_cm3": 7.001, "youngs_modulus_gpa": 143.209, "mean_coordination": 6.114, "mean_bond_length_angstrom": 2.064, "formation_energy_ev_per_atom": -3.594, "static_dielectric_constant": 17.239, "refractive_index": 2.07, "tauc_gap_ev": 4.463, "bulk_modulus_gpa": 139.872, "shear_modulus_gpa": 53.864, "electronic_dielectric_constant": 4.155, "hse06_gap_between_levels_at_gamma_ev": 4.741, "failures": [], "structure_from_the_learned_potential": {"cubic_cell_side_angstrom": 10.754, "positions_angstrom": {"Al": [[0.795, 6.792, 2.755], [5.276, 7.106, 4.967], [8.036, 8.426, 8.65], [8.48, 0.874, 9.106], [3.761, 0.072, 5.214], [6.66, 10.052, 4.588]], "Hf": [[10.405, 1.72, 1.196], [1.552, 5.848, 8.126], [9.551, 10.391, 6.412], [10.164, 9.957, 3.267], [3.061, 3.067, 6.969], [3.809, 0.421, 9.822], [4.492, 4.264, 10.013], [0.713, 1.558, 8.893], [7.358, 9.941, 0.87], [1.313, 4.913, 4.935], [10.435, 7.019, 10.597], [3.697, 6.363, 1.989], [7.25, 7.552, 2.921], [2.028, 8.295, 4.999], [1.691, 9.407, 0.952], [4.896, 8.974, 7.471], [6.037, 1.395, 6.946]], "O": [[4.111, 1.607, 6.063], [2.489, 3.274, 4.701], [0.739, 4.946, 2.902], [5.17, 0.153, 8.291], [3.519, 8.463, 1.606], [3.225, 0.142, 1.121], [4.069, 7.73, 6.055], [2.757, 1.595, 8.446], [1.497, 2.597, 2.112], [5.805, 5.592, 5.623], [7.543, 2.959, 6.434], [3.191, 4.339, 1.0], [7.903, 0.261, 7.416], [0.99, 8.57, 2.878], [4.853, 6.11, 0.321], [0.979, 2.974, 7.291], [1.471, 7.602, 6.849], [0.256, 6.829, 4.621], [3.49, 9.369, 4.031], [2.515, 6.526, 3.815], [5.618, 0.041, 0.317], [2.683, 9.921, 6.397], [6.711, 8.234, 4.836], [1.248, 7.543, 9.27], [0.238, 9.581, 5.1], [2.94, 4.556, 8.867], [9.787, 1.595, 5.843], [5.263, 7.041, 3.178], [7.007, 1.864, 9.326], [5.443, 2.352, 2.141], [0.974, 2.643, 10.502], [10.662, 8.862, 0.291], [9.808, 3.679, 1.346], [9.509, 2.29, 8.423], [6.134, 9.845, 2.827], [6.587, 1.152, 4.841], [5.079, 3.232, 7.648], [8.474, 10.285, 4.656], [3.767, 0.881, 3.572], [6.43, 8.025, 8.169], [8.574, 7.04, 9.724], [0.388, 5.223, 9.787], [8.622, 9.047, 2.352], [0.103, 5.36, 6.771], [9.949, 6.526, 1.771], [6.764, 7.955, 0.877], [5.384, 10.195, 5.875], [8.491, 6.456, 4.174], [6.083, 5.276, 9.01], [4.505, 2.287, 10.342], [9.921, 0.828, 10.247], [0.657, 0.07, 1.908], [2.637, 5.088, 6.47], [7.395, 5.665, 1.951], [9.589, 1.214, 3.048], [4.548, 4.569, 3.045], [8.453, 5.318, 7.056], [1.701, 6.573, 1.15], [8.062, 9.846, 9.723], [7.668, 3.573, 3.424], [7.855, 1.156, 1.069], [3.579, 9.081, 8.973], [9.984, 4.044, 4.771], [0.181, 10.556, 7.841], [1.757, 10.531, 9.887], [6.407, 3.943, 0.456], [9.099, 8.374, 7.165]], "Ti": [[4.255, 10.04, 2.42], [6.338, 1.914, 0.265], [6.138, 3.98, 2.39]], "Zr": [[9.42, 6.719, 5.956], [9.288, 4.846, 2.929], [6.866, 6.149, 10.718], [9.704, 3.478, 6.875], [6.512, 4.661, 7.104], [1.16, 4.342, 0.844], [8.343, 1.937, 4.465], [3.304, 2.722, 2.881], [1.711, 9.222, 8.138]]}}, "structure_relaxed_by_dft": {"cubic_cell_side_angstrom": 10.747, "positions_angstrom": {"Al": [[0.784, 6.784, 2.76], [5.296, 7.105, 4.967], [8.033, 8.41, 8.651], [8.473, 0.875, 9.097], [3.75, 0.06, 5.208], [6.664, 10.059, 4.579]], "Hf": [[10.393, 1.711, 1.196], [1.54, 5.825, 8.111], [9.548, 10.382, 6.415], [10.166, 9.953, 3.269], [3.065, 3.061, 6.953], [3.816, 0.431, 9.804], [4.472, 4.27, 10.038], [0.714, 1.554, 8.881], [7.346, 9.938, 0.867], [1.297, 4.89, 4.933], [10.433, 7.01, 10.599], [3.689, 6.385, 1.998], [7.259, 7.549, 2.911], [2.026, 8.278, 4.998], [1.689, 9.398, 0.944], [4.894, 8.977, 7.466], [6.038, 1.4, 6.924]], "O": [[4.093, 1.586, 6.055], [2.484, 3.262, 4.692], [0.727, 4.938, 2.902], [5.172, 0.153, 8.279], [3.514, 8.456, 1.605], [3.224, 0.145, 1.115], [4.08, 7.728, 6.041], [2.759, 1.607, 8.438], [1.481, 2.592, 2.114], [5.829, 5.589, 5.607], [7.547, 2.963, 6.44], [3.182, 4.337, 1.016], [7.893, 0.271, 7.405], [0.983, 8.56, 2.867], [4.851, 6.111, 0.339], [0.979, 2.997, 7.291], [1.487, 7.578, 6.845], [0.263, 6.818, 4.617], [3.476, 9.363, 4.022], [2.509, 6.52, 3.799], [5.612, 0.051, 0.312], [2.689, 9.899, 6.4], [6.733, 8.236, 4.832], [1.244, 7.52, 9.265], [0.233, 9.556, 5.106], [2.954, 4.559, 8.851], [9.797, 1.59, 5.859], [5.264, 7.042, 3.18], [7.009, 1.877, 9.329], [5.422, 2.351, 2.141], [0.971, 2.633, 10.497], [10.656, 8.861, 0.263], [9.794, 3.676, 1.336], [9.502, 2.283, 8.418], [6.131, 9.847, 2.826], [6.592, 1.164, 4.84], [5.082, 3.22, 7.607], [8.478, 10.296, 4.657], [3.766, 0.876, 3.568], [6.427, 8.01, 8.151], [8.565, 7.033, 9.724], [0.38, 5.208, 9.777], [8.62, 9.057, 2.351], [0.091, 5.366, 6.749], [9.928, 6.528, 1.78], [6.762, 7.958, 0.875], [5.381, 10.186, 5.856], [8.49, 6.449, 4.169], [6.061, 5.259, 9.02], [4.509, 2.29, 10.334], [9.918, 0.814, 10.234], [0.653, 0.063, 1.892], [2.63, 5.083, 6.454], [7.385, 5.659, 1.95], [9.601, 1.214, 3.056], [4.543, 4.568, 3.061], [8.445, 5.337, 7.064], [1.675, 6.573, 1.145], [8.049, 9.84, 9.71], [7.663, 3.556, 3.41], [7.854, 1.157, 1.078], [3.578, 9.065, 8.974], [9.96, 4.009, 4.766], [0.196, 10.547, 7.833], [1.767, 10.529, 9.875], [6.4, 3.935, 0.465], [9.095, 8.378, 7.178]], "Ti": [[4.249, 10.054, 2.418], [6.345, 1.928, 0.266], [6.128, 3.975, 2.405]], "Zr": [[9.401, 6.733, 5.951], [9.271, 4.835, 2.922], [6.858, 6.142, 10.711], [9.701, 3.488, 6.882], [6.506, 4.663, 7.11], [1.143, 4.33, 0.837], [8.363, 1.941, 4.475], [3.296, 2.724, 2.872], [1.709, 9.199, 8.144]]}}, "run_times": ["melt and quench on the learned potential PET-MAD-S 1.6 (with VASP's single points, to correct its pressure), 6 runs (97 to 102 atoms): 5,152 to 6,897 s each on 4 vCPUs (AMD EPYC).", "r²SCAN+rVV10 relaxation in VASP, 6 runs (97 to 102 atoms): 321 to 2,517 s each on 16 vCPUs (AMD EPYC, Intel Xeon).", "r²SCAN response to a field in VASP, 4 runs (97 to 102 atoms): 1,004 to 2,507 s each on 16 vCPUs (AMD EPYC, Intel Xeon).", "r²SCAN+rVV10 force constants in VASP, 4 runs (97 to 102 atoms): 583 to 911 s each on 16 vCPUs (AMD EPYC, Intel Xeon).", "r²SCAN+rVV10 elastic constants in VASP, 6 runs (97 to 102 atoms): 1,076 to 1,854 s each on 16 vCPUs (AMD EPYC, Intel Xeon).", "HSE06 levels in VASP, 4 runs (97 to 102 atoms): 274 to 349 s each on 16 vCPUs (AMD EPYC).", "r²SCAN optical spectrum in VASP, 4 runs (97 to 102 atoms): 564 to 1,272 s each on 16 vCPUs (AMD EPYC, Intel Xeon)."]}